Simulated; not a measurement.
{"formula": "K2SiF6", "space_group": "P6_3mc", "property": "refractive index and optical absorption", "method": {"name": "r²SCAN by independent particles, moved to HSE06's gap, without excitons, local fields, phonons or spin–orbit coupling", "program": "dft", "known_error": "In our tests on 54 crystals with direct gaps over 1.2 eV, it missed the refractive index measured below the gap by 3% on average, while Abbe numbers were about a quarter too high, and absorption near the edge was often only half the measured."}, "notes": ["The onsets rest on HSE06's gap, which is too narrow in such halides, and leave out excitons, which lower a real edge and so take back part of that error. In our tests on five, that gap lay from 1.5 eV under the measured edge of absorption to 0.3 above it.", "The remaining notes are on the crystal's structure and ground state.", "The gap of a halide in r²SCAN is typically 25 to 35% too narrow, by our tests."], "structure": {"cell": {"a": 5.596, "c": 9.142}, "sites": [["K", "2a", 0, 0, 0], ["K", "2b", "1/3", "2/3", 0.2214], ["Si", "2b", "1/3", "2/3", 0.8393], ["F", "6c", 0.1887, 0.8113, 0.7351], ["F", "6c", 0.4756, 0.5244, 0.9479]], "relaxed_in": "r²SCAN", "starting_structure": "a measured one from the Crystallography Open Database"}, "values": {"refractive_index_at_long_wavelengths": 1.39, "electronic_permittivity": 1.92, "refractive_index_at_589_nm": 1.39, "birefringence_at_long_wavelengths": 0.004, "birefringence_at_589_nm": 0.004, "abbe_number": 140, "onset_of_direct_absorption_at_1_per_μm_eV": 10.59, "onset_above_band_gap_eV": 0.62, "onset_of_direct_absorption_at_10_per_μm_eV": 11.04, "direct_absorption_at_589_nm_per_μm": 0, "efficiency_of_an_ideal_solar_cell_0.5_μm_thick_by_direct_absorption_percent": 0.0}, "measured": ["Measured on K2SiF6 (hieratite, Fm-3m): refractive index 1.34 (at 589 nm).", "Measured on K2SiF6 (I1_1 type, Fm-3m): refractive index 1.3391 (at 589 nm)."], "ground_state": {"method": "r²SCAN", "program": "dft", "energy_above_hull_meV_per_atom": 0, "magnetic_order": "none"}, "notes_on_the_results": {"notes": ["Every transition is moved up by 1.34 eV, which makes the least direct gap 9.97 eV, as in HSE06. That is also its band gap.", "The transition across r²SCAN's least direct gap, at Γ, is forbidden or nearly so: its Kane energy 2|p|²/m is under 0.01 eV. The first transition at that point whose mean Kane energy is 1 eV or more lies 0.60 eV higher.", "Direct absorption that is under 1 per μm, but can still matter in a thick piece, begins at the least direct gap of 9.97 eV.", "Some polarisation reaches 1 per μm at 10.56 eV, and at 10.66 eV all of them do, a spread of 0.10 eV. By axis, it is first reached at 10.66 eV across c and 10.56 eV along c.", "Up to 17 eV, the mean ε₂, smoothed, has peaks of 2.0 at 14.1 eV, 1.2 at 14.9 eV and 1.1 at 15.7 eV."]}, "run_times": {"this_property": ["HSE06 single point with band energies (18 atoms, 32 k-points, bands at 2 k-points): 26 s on 16 vCPUs (AMD EPYC).", "r²SCAN single point with independent-particle optics, 2 runs (18 atoms, 75 k-points): 15 s (1 k-point for the optics, 47 empty bands) and 2.7 min (69 empty bands) on 4 vCPUs (AMD EPYC).", "Together these used 19 vCPU-minutes."]}}